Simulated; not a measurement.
{"formula": "RbEuPS4", "space_group": "P2_1/m", "property": "effective masses", "method": {"name": "r²SCAN+rVV10 without spin–orbit coupling or phonons, as the bare bands' conductivity masses, averaged over each edge's carriers at 300 K", "program": "The DFT code and BoltzTraP2 26.3.1", "known_error": "We have no test on magnets or on bands as narrow as its holes', whose masses depend strongly on the functional, and whose real carriers often hop as small polarons."}, "notes": ["A carrier's mass is the harmonic mean over directions.", "The distance to the next band is the least at one k-point, among the states within 0.1 eV of the edge.", "A density-of-states mass is that of one band with both spins which would hold as many carriers.", "Spin–orbit coupling on its heavy atoms can change the masses markedly.", "The moments are held in their order, which a real crystal may have lost at 300 K. Another order, even of nearly the same energy, can halve or double a heavy mass.", "Values are capped at 50 mₑ. A heavier mass is only rough, and the interpolation's noise can make it far too light.", "r²SCAN+rVV10 puts europium's filled 4f states too high, so the holes here may be theirs where a real crystal's aren't.", "Coordinates of k are in the reciprocal axes of the conventional cell.", "The remaining notes are on the crystal's structure and ground state.", "r²SCAN can make the volume of a compound of divalent Eu 5% too small.", "r²SCAN puts europium's filled 4f states too high, so the real gap may be much wider than r²SCAN's.", "r²SCAN+rVV10 can choose the wrong magnetic order, or give one to a crystal that really has none."], "caution": "Some of these results are doubtful; see the notes after them.", "values": {"electron_mass_mₑ": 0.83, "electron_masses_by_direction_mₑ": {"along b": 0.61, "at 12° from [10−1]": 0.85, "at 9° from [101]": 1.3}, "electron_density_of_states_mass_mₑ": 0.74, "effective_density_of_conduction_states_at_300_K_per_cm3": 1.6e+19, "conduction_bottom_at": "zone-boundary point k = (0.5, 0, 0)", "distance_to_the_next_conduction_band_of_its_spin_eV": 0.34, "distance_to_the_conduction_bottom_of_the_other_spin_eV": 0.01, "hole_mass_mₑ": "over 50", "hole_masses_by_direction_mₑ": {"along b": 21, "along a": "over 50", "normal to the ab plane": "over 50"}, "hole_density_of_states_mass_mₑ": 16, "effective_density_of_valence_states_at_300_K_per_cm3": 1.6e+21, "valence_top_at": "Γ", "distance_to_the_next_valence_band_of_its_spin_eV": 0.0, "distance_to_the_valence_top_of_the_other_spin_eV": 2.45}, "structure": {"cell": {"a": 6.363, "b": 6.645, "c": 9.046, "beta": 108.97}, "sites": [["Rb", "2e", 0.1976, 0.25, 0.4211], ["Eu", "2e", 0.281, 0.25, 0.9618], ["P", "2e", 0.6898, 0.25, 0.805], ["S", "2e", 0.8612, 0.25, 0.041], ["S", "2e", 0.8964, 0.25, 0.6746], ["S", "4f", 0.5127, 0.5026, 0.2398]], "relaxed_in": "r²SCAN+rVV10", "starting_structure": "a calculated one from the Open Quantum Materials Database"}, "ground_state": {"method": "r²SCAN+rVV10", "program": "dft", "energy_above_hull_meV_per_atom": 0, "magnetic_order": "ferromagnetic", "kind_of_order_is_decided_in_this_method": false}, "notes_on_the_results": {"notes": ["Holes, whose edge lies at Γ: 21.2 mₑ along b, 260 along a and 2000 normal to the ab plane, with a harmonic mean of 58. Their density-of-states mass, that of one band with both spins which would hold as many carriers as all their valleys do, is 16.2 mₑ. At the edge's own wavevector, the next band of its spin lies 0.06 eV lower. Among the states within 0.1 eV of the edge, that vertical distance falls to zero. The other spin's edge lies about 2.45 eV lower.", "The gap of these bands, 0.41 eV, is well under HSE06's, 2.14, so their edges may be other states than the real ones, or have other shapes.", "The remaining notes are on the crystal's structure and ground state.", "The magnetic order is undecided, since the lowest states are too close to rank with confidence."]}, "run_times": {"this_property": ["r²SCAN+rVV10 single point with band energies, 5 runs (14 atoms, 120 k-points, spin-polarised): from 20 s (bands at 53 k-points) to 66 s (bands at 256 k-points) on 16 vCPUs (Intel Xeon), summing to 3.6 min.", "BoltzTraP2, band interpolation and Boltzmann transport (14 atoms, 18 bands, 458 irreducible k-points): 8 s on 4 vCPUs (AMD EPYC).", "Together these used 58 vCPU-minutes."]}}